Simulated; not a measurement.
{"series": "A molecule breaks one of a surface atom's bonds (the proton's relay: none; the surface: Ge(100)-(2×1), with one H on each dimer atom; the site: 1; the bond: to *Ge (a back bond); the atom's end groups: (OH); the atom's bonds to the solid: 3)", "what_changes": "the etchant", "about": "These values are gathered from the members' own records, and the series may have further members that aren't given here. A pair of members is compared in the methods that have both. The methods disagree on it if two put it in opposite orders, each by more than any stated margin, and it's otherwise too close to tell if one is within that margin. Signs are counted likewise. A percentage is null where the mean size is within the margin. Agreement between methods doesn't show that they're right.", "quantities": [{"quantity": "the barrier from the lowest earlier minimum on the surface to the saddle, in eV", "methods_and_checks": ["Plane-wave PAW DFT on slabs in VASP 6.6.1, with no zero-point terms. A learned potential proposed the structures, r²SCAN+rVV10 converged them, and any other method is a single point on those. Where 17 saddles from the same search were set against experiments, mostly for small molecules on silicon and metals, r²SCAN+rVV10's energy from the gas was off by 0.38 eV on average (70% of their mean size), and too low in 16. Against seven measured activation energies of eliminations from silanes, halodisilanes and germanes in the gas, r²SCAN+rVV10 with zero-point terms was off by 0.18 eV on average (8%), and missed our mark on the changes between like reactions (0.28 eV off, or about 100% of their mean size). On those molecules ωB97M-V (7%) and CCSD(T) (5%) met our marks. The highest step of one atom's removal didn't predict the measured activation energies of eight whole etches of Si and SiO₂, and missed our mark. Three of those, all by halogens or their atoms, had a stage for which no path to a stable product was found, and the other five were off by 0.8 eV on average (about 80%). These checks, and any counts of repeated searches, are from calculations in our DFT code, another code. The quickest 26 of 28 steps that were searched afresh in both codes had the same sort of outcome, though in one a search found only a part of the path. Their r²SCAN+rVV10 barriers and other energies differed by a mean 0.018 eV (under 2%), and by at most 0.05 eV but for two reaction energies (0.13 and 0.28 eV), whose searches probably found different products. The other 2 weren't compared. RPBE has no dispersion term, so can put a state that dispersion binds, as it does a large adsorbed molecule, far too high. The methods' agreement is therefore also counted without it. A value “on a cluster” is a hybrid's on the slab, corrected to the named method on a cluster that is cut from it, and so isn't independent of that hybrid's."], "members": [{"member": "HF", "r²SCAN+rVV10": 1.82, "HSE06-D3(BJ)": 1.98, "rev-vdW-DF2": 1.73, "RPBE": 1.78, "ωB97M-V on a cluster": 2.0}, {"member": "H₂O", "r²SCAN+rVV10": 1.66, "HSE06-D3(BJ)": 1.8, "rev-vdW-DF2": 1.61, "RPBE": 1.71, "ωB97M-V on a cluster": 1.84}], "agreement": {"margin": 0.03, "all methods but RPBE and ωB97M-V on a cluster": {"on_each_member's_sign": {"agree": 2, "disagree": 0}, "on_each_pair's_order": {"agree": 1, "disagree": 0}}, "all methods": {"on_each_member's_sign": {"agree": 2, "disagree": 0}, "on_each_pair's_order": {"agree": 1, "disagree": 0}}, "HSE06-D3(BJ) against r²SCAN+rVV10": {"on_each_member's_sign": {"agree": 2, "disagree": 0}, "on_each_pair's_order": {"agree": 1, "disagree": 0}, "mean_difference": 0.15, "mean_absolute_difference_as_percent_of_the_mean_size": 8.6, "mean_absolute_difference_in_changes_between_members_as_percent_of_their_mean_size": 12.5}, "rev-vdW-DF2 against r²SCAN+rVV10": {"on_each_member's_sign": {"agree": 2, "disagree": 0}, "on_each_pair's_order": {"agree": 1, "disagree": 0}, "mean_difference": -0.07, "mean_absolute_difference_as_percent_of_the_mean_size": 4.0, "mean_absolute_difference_in_changes_between_members_as_percent_of_their_mean_size": 25.0}, "RPBE against r²SCAN+rVV10": {"on_each_member's_sign": {"agree": 2, "disagree": 0}, "on_each_pair's_order": {"agree": 1, "disagree": 0}, "mean_difference": 0.005, "mean_absolute_difference_as_percent_of_the_mean_size": 2.6, "mean_absolute_difference_in_changes_between_members_as_percent_of_their_mean_size": 56.2}, "ωB97M-V on a cluster against r²SCAN+rVV10": {"on_each_member's_sign": {"agree": 2, "disagree": 0}, "on_each_pair's_order": {"agree": 1, "disagree": 0}, "mean_difference": 0.18, "mean_absolute_difference_as_percent_of_the_mean_size": 10.3, "mean_absolute_difference_in_changes_between_members_as_percent_of_their_mean_size": 0.0}}}, {"quantity": "the largest rise on the whole way from the reactants to the products, any desorption included, in eV", "methods_and_checks": ["Plane-wave PAW DFT on slabs in VASP 6.6.1, with no zero-point terms. A learned potential proposed the structures, r²SCAN+rVV10 converged them, and any other method is a single point on those. Where 17 saddles from the same search were set against experiments, mostly for small molecules on silicon and metals, r²SCAN+rVV10's energy from the gas was off by 0.38 eV on average (70% of their mean size), and too low in 16. Against seven measured activation energies of eliminations from silanes, halodisilanes and germanes in the gas, r²SCAN+rVV10 with zero-point terms was off by 0.18 eV on average (8%), and missed our mark on the changes between like reactions (0.28 eV off, or about 100% of their mean size). On those molecules ωB97M-V (7%) and CCSD(T) (5%) met our marks. The highest step of one atom's removal didn't predict the measured activation energies of eight whole etches of Si and SiO₂, and missed our mark. Three of those, all by halogens or their atoms, had a stage for which no path to a stable product was found, and the other five were off by 0.8 eV on average (about 80%). These checks, and any counts of repeated searches, are from calculations in our DFT code, another code. The quickest 26 of 28 steps that were searched afresh in both codes had the same sort of outcome, though in one a search found only a part of the path. Their r²SCAN+rVV10 barriers and other energies differed by a mean 0.018 eV (under 2%), and by at most 0.05 eV but for two reaction energies (0.13 and 0.28 eV), whose searches probably found different products. The other 2 weren't compared. RPBE has no dispersion term, so can put a state that dispersion binds, as it does a large adsorbed molecule, far too high. The methods' agreement is therefore also counted without it. A value “on a cluster” is a hybrid's on the slab, corrected to the named method on a cluster that is cut from it, and so isn't independent of that hybrid's."], "members": [{"member": "HF", "r²SCAN+rVV10": 1.82, "HSE06-D3(BJ)": 1.98, "rev-vdW-DF2": 1.73, "RPBE": 1.78, "ωB97M-V on a cluster": 2.0}, {"member": "H₂O", "r²SCAN+rVV10": 1.66, "HSE06-D3(BJ)": 1.8, "rev-vdW-DF2": 1.61, "RPBE": 1.71, "ωB97M-V on a cluster": 1.84}], "agreement": {"margin": 0.03, "all methods but RPBE and ωB97M-V on a cluster": {"on_each_member's_sign": {"agree": 2, "disagree": 0}, "on_each_pair's_order": {"agree": 1, "disagree": 0}}, "all methods": {"on_each_member's_sign": {"agree": 2, "disagree": 0}, "on_each_pair's_order": {"agree": 1, "disagree": 0}}, "HSE06-D3(BJ) against r²SCAN+rVV10": {"on_each_member's_sign": {"agree": 2, "disagree": 0}, "on_each_pair's_order": {"agree": 1, "disagree": 0}, "mean_difference": 0.15, "mean_absolute_difference_as_percent_of_the_mean_size": 8.6, "mean_absolute_difference_in_changes_between_members_as_percent_of_their_mean_size": 12.5}, "rev-vdW-DF2 against r²SCAN+rVV10": {"on_each_member's_sign": {"agree": 2, "disagree": 0}, "on_each_pair's_order": {"agree": 1, "disagree": 0}, "mean_difference": -0.07, "mean_absolute_difference_as_percent_of_the_mean_size": 4.0, "mean_absolute_difference_in_changes_between_members_as_percent_of_their_mean_size": 25.0}, "RPBE against r²SCAN+rVV10": {"on_each_member's_sign": {"agree": 2, "disagree": 0}, "on_each_pair's_order": {"agree": 1, "disagree": 0}, "mean_difference": 0.005, "mean_absolute_difference_as_percent_of_the_mean_size": 2.6, "mean_absolute_difference_in_changes_between_members_as_percent_of_their_mean_size": 56.2}, "ωB97M-V on a cluster against r²SCAN+rVV10": {"on_each_member's_sign": {"agree": 2, "disagree": 0}, "on_each_pair's_order": {"agree": 1, "disagree": 0}, "mean_difference": 0.18, "mean_absolute_difference_as_percent_of_the_mean_size": 10.3, "mean_absolute_difference_in_changes_between_members_as_percent_of_their_mean_size": 0.0}}}, {"quantity": "the saddle's energy from the gas, in eV", "methods_and_checks": ["Plane-wave PAW DFT on slabs in VASP 6.6.1, with no zero-point terms. A learned potential proposed the structures, r²SCAN+rVV10 converged them, and any other method is a single point on those. Where 17 saddles from the same search were set against experiments, mostly for small molecules on silicon and metals, r²SCAN+rVV10's energy from the gas was off by 0.38 eV on average (70% of their mean size), and too low in 16. Against seven measured activation energies of eliminations from silanes, halodisilanes and germanes in the gas, r²SCAN+rVV10 with zero-point terms was off by 0.18 eV on average (8%), and missed our mark on the changes between like reactions (0.28 eV off, or about 100% of their mean size). On those molecules ωB97M-V (7%) and CCSD(T) (5%) met our marks. The highest step of one atom's removal didn't predict the measured activation energies of eight whole etches of Si and SiO₂, and missed our mark. Three of those, all by halogens or their atoms, had a stage for which no path to a stable product was found, and the other five were off by 0.8 eV on average (about 80%). These checks, and any counts of repeated searches, are from calculations in our DFT code, another code. The quickest 26 of 28 steps that were searched afresh in both codes had the same sort of outcome, though in one a search found only a part of the path. Their r²SCAN+rVV10 barriers and other energies differed by a mean 0.018 eV (under 2%), and by at most 0.05 eV but for two reaction energies (0.13 and 0.28 eV), whose searches probably found different products. The other 2 weren't compared. RPBE has no dispersion term, so can put a state that dispersion binds, as it does a large adsorbed molecule, far too high. The methods' agreement is therefore also counted without it. A value “on a cluster” is a hybrid's on the slab, corrected to the named method on a cluster that is cut from it, and so isn't independent of that hybrid's."], "members": [{"member": "HF", "r²SCAN+rVV10": 1.14, "HSE06-D3(BJ)": 1.38, "rev-vdW-DF2": 1.09, "RPBE": 1.47, "ωB97M-V on a cluster": 1.41}, {"member": "H₂O", "r²SCAN+rVV10": 1.15, "HSE06-D3(BJ)": 1.34, "rev-vdW-DF2": 1.14, "RPBE": 1.63, "ωB97M-V on a cluster": 1.36}], "agreement": {"margin": 0.03, "all methods but RPBE and ωB97M-V on a cluster": {"on_each_member's_sign": {"agree": 2, "disagree": 0}, "on_each_pair's_order": {"agree": 0, "disagree": 1}}, "all methods": {"on_each_member's_sign": {"agree": 2, "disagree": 0}, "on_each_pair's_order": {"agree": 0, "disagree": 1}}, "HSE06-D3(BJ) against r²SCAN+rVV10": {"on_each_member's_sign": {"agree": 2, "disagree": 0}, "on_each_pair's_order": {"agree": 0, "disagree": 0, "too_close_to_tell": 1}, "mean_difference": 0.215, "mean_absolute_difference_as_percent_of_the_mean_size": 18.8, "mean_absolute_difference_in_changes_between_members_as_percent_of_their_mean_size": null}, "rev-vdW-DF2 against r²SCAN+rVV10": {"on_each_member's_sign": {"agree": 2, "disagree": 0}, "on_each_pair's_order": {"agree": 0, "disagree": 0, "too_close_to_tell": 1}, "mean_difference": -0.03, "mean_absolute_difference_as_percent_of_the_mean_size": 2.6, "mean_absolute_difference_in_changes_between_members_as_percent_of_their_mean_size": null}, "RPBE against r²SCAN+rVV10": {"on_each_member's_sign": {"agree": 2, "disagree": 0}, "on_each_pair's_order": {"agree": 0, "disagree": 0, "too_close_to_tell": 1}, "mean_difference": 0.405, "mean_absolute_difference_as_percent_of_the_mean_size": 35.4, "mean_absolute_difference_in_changes_between_members_as_percent_of_their_mean_size": null}, "ωB97M-V on a cluster against r²SCAN+rVV10": {"on_each_member's_sign": {"agree": 2, "disagree": 0}, "on_each_pair's_order": {"agree": 0, "disagree": 0, "too_close_to_tell": 1}, "mean_difference": 0.24, "mean_absolute_difference_as_percent_of_the_mean_size": 21.0, "mean_absolute_difference_in_changes_between_members_as_percent_of_their_mean_size": null}}}, {"quantity": "the adsorption energy, in eV", "methods_and_checks": ["Plane-wave PAW DFT on slabs in VASP 6.6.1, with no zero-point terms. A learned potential proposed the structures, r²SCAN+rVV10 converged them, and any other method is a single point on those. Where 17 saddles from the same search were set against experiments, mostly for small molecules on silicon and metals, r²SCAN+rVV10's energy from the gas was off by 0.38 eV on average (70% of their mean size), and too low in 16. Against seven measured activation energies of eliminations from silanes, halodisilanes and germanes in the gas, r²SCAN+rVV10 with zero-point terms was off by 0.18 eV on average (8%), and missed our mark on the changes between like reactions (0.28 eV off, or about 100% of their mean size). On those molecules ωB97M-V (7%) and CCSD(T) (5%) met our marks. The highest step of one atom's removal didn't predict the measured activation energies of eight whole etches of Si and SiO₂, and missed our mark. Three of those, all by halogens or their atoms, had a stage for which no path to a stable product was found, and the other five were off by 0.8 eV on average (about 80%). These checks, and any counts of repeated searches, are from calculations in our DFT code, another code. The quickest 26 of 28 steps that were searched afresh in both codes had the same sort of outcome, though in one a search found only a part of the path. Their r²SCAN+rVV10 barriers and other energies differed by a mean 0.018 eV (under 2%), and by at most 0.05 eV but for two reaction energies (0.13 and 0.28 eV), whose searches probably found different products. The other 2 weren't compared. RPBE has no dispersion term, so can put a state that dispersion binds, as it does a large adsorbed molecule, far too high. The methods' agreement is therefore also counted without it. A value “on a cluster” is a hybrid's on the slab, corrected to the named method on a cluster that is cut from it, and so isn't independent of that hybrid's."], "members": [{"member": "HF", "r²SCAN+rVV10": -0.68, "HSE06-D3(BJ)": -0.6, "rev-vdW-DF2": -0.63, "RPBE": -0.31, "ωB97M-V on a cluster": -0.6}, {"member": "H₂O", "r²SCAN+rVV10": -0.5, "HSE06-D3(BJ)": -0.46, "rev-vdW-DF2": -0.47, "RPBE": -0.09, "ωB97M-V on a cluster": -0.47}], "agreement": {"margin": 0.03, "all methods but RPBE and ωB97M-V on a cluster": {"on_each_member's_sign": {"agree": 2, "disagree": 0}, "on_each_pair's_order": {"agree": 1, "disagree": 0}}, "all methods": {"on_each_member's_sign": {"agree": 2, "disagree": 0}, "on_each_pair's_order": {"agree": 1, "disagree": 0}}, "HSE06-D3(BJ) against r²SCAN+rVV10": {"on_each_member's_sign": {"agree": 2, "disagree": 0}, "on_each_pair's_order": {"agree": 1, "disagree": 0}, "mean_difference": 0.06, "mean_absolute_difference_as_percent_of_the_mean_size": 10.2, "mean_absolute_difference_in_changes_between_members_as_percent_of_their_mean_size": 22.2}, "rev-vdW-DF2 against r²SCAN+rVV10": {"on_each_member's_sign": {"agree": 2, "disagree": 0}, "on_each_pair's_order": {"agree": 1, "disagree": 0}, "mean_difference": 0.04, "mean_absolute_difference_as_percent_of_the_mean_size": 6.8, "mean_absolute_difference_in_changes_between_members_as_percent_of_their_mean_size": 11.1}, "RPBE against r²SCAN+rVV10": {"on_each_member's_sign": {"agree": 2, "disagree": 0}, "on_each_pair's_order": {"agree": 1, "disagree": 0}, "mean_difference": 0.39, "mean_absolute_difference_as_percent_of_the_mean_size": 66.1, "mean_absolute_difference_in_changes_between_members_as_percent_of_their_mean_size": 22.2}, "ωB97M-V on a cluster against r²SCAN+rVV10": {"on_each_member's_sign": {"agree": 2, "disagree": 0}, "on_each_pair's_order": {"agree": 1, "disagree": 0}, "mean_difference": 0.055, "mean_absolute_difference_as_percent_of_the_mean_size": 9.3, "mean_absolute_difference_in_changes_between_members_as_percent_of_their_mean_size": 27.8}}}, {"quantity": "the reaction energy, in eV", "methods_and_checks": ["Plane-wave PAW DFT on slabs in VASP 6.6.1, with no zero-point terms. A learned potential proposed the structures, r²SCAN+rVV10 converged them, and any other method is a single point on those. Where 17 saddles from the same search were set against experiments, mostly for small molecules on silicon and metals, r²SCAN+rVV10's energy from the gas was off by 0.38 eV on average (70% of their mean size), and too low in 16. Against seven measured activation energies of eliminations from silanes, halodisilanes and germanes in the gas, r²SCAN+rVV10 with zero-point terms was off by 0.18 eV on average (8%), and missed our mark on the changes between like reactions (0.28 eV off, or about 100% of their mean size). On those molecules ωB97M-V (7%) and CCSD(T) (5%) met our marks. The highest step of one atom's removal didn't predict the measured activation energies of eight whole etches of Si and SiO₂, and missed our mark. Three of those, all by halogens or their atoms, had a stage for which no path to a stable product was found, and the other five were off by 0.8 eV on average (about 80%). These checks, and any counts of repeated searches, are from calculations in our DFT code, another code. The quickest 26 of 28 steps that were searched afresh in both codes had the same sort of outcome, though in one a search found only a part of the path. Their r²SCAN+rVV10 barriers and other energies differed by a mean 0.018 eV (under 2%), and by at most 0.05 eV but for two reaction energies (0.13 and 0.28 eV), whose searches probably found different products. The other 2 weren't compared. RPBE has no dispersion term, so can put a state that dispersion binds, as it does a large adsorbed molecule, far too high. The methods' agreement is therefore also counted without it. A value “on a cluster” is a hybrid's on the slab, corrected to the named method on a cluster that is cut from it, and so isn't independent of that hybrid's."], "members": [{"member": "HF", "note": "It's to the lowest product found. The path's own is +0.02 eV in r²SCAN+rVV10. ", "r²SCAN+rVV10": -0.07, "HSE06-D3(BJ)": 0.15, "rev-vdW-DF2": 0.02, "RPBE": 0.35}, {"member": "H₂O", "r²SCAN+rVV10": 0.4, "HSE06-D3(BJ)": 0.57, "rev-vdW-DF2": 0.47, "RPBE": 0.88, "ωB97M-V on a cluster": 0.45}], "agreement": {"margin": 0.03, "all methods but RPBE and ωB97M-V on a cluster": {"on_each_member's_sign": {"agree": 1, "disagree": 1}, "on_each_pair's_order": {"agree": 1, "disagree": 0}}, "all methods": {"on_each_member's_sign": {"agree": 1, "disagree": 1}, "on_each_pair's_order": {"agree": 1, "disagree": 0}}, "HSE06-D3(BJ) against r²SCAN+rVV10": {"on_each_member's_sign": {"agree": 1, "disagree": 1}, "on_each_pair's_order": {"agree": 1, "disagree": 0}, "mean_difference": 0.195, "mean_absolute_difference_as_percent_of_the_mean_size": 83.0, "mean_absolute_difference_in_changes_between_members_as_percent_of_their_mean_size": 10.6}, "rev-vdW-DF2 against r²SCAN+rVV10": {"on_each_member's_sign": {"agree": 1, "disagree": 0, "too_close_to_tell": 1}, "on_each_pair's_order": {"agree": 1, "disagree": 0}, "mean_difference": 0.08, "mean_absolute_difference_as_percent_of_the_mean_size": 34.0, "mean_absolute_difference_in_changes_between_members_as_percent_of_their_mean_size": 4.3}, "RPBE against r²SCAN+rVV10": {"on_each_member's_sign": {"agree": 1, "disagree": 1}, "on_each_pair's_order": {"agree": 1, "disagree": 0}, "mean_difference": 0.45, "mean_absolute_difference_as_percent_of_the_mean_size": 191.5, "mean_absolute_difference_in_changes_between_members_as_percent_of_their_mean_size": 12.8}}}]}